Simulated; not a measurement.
{"formula": "LaCu4In", "space_group": "F-43m", "property": "effective masses", "method": {"name": "r²SCAN without spin–orbit coupling or phonons, as the bare bands' conductivity masses, averaged over each edge's carriers at 300 K", "program": "The DFT code and BoltzTraP2 26.3.1"}, "notes": ["The distance to the next band is the least at one k-point, among the states within 0.1 eV of the edge.", "Spin–orbit coupling on its heavy atoms can change the masses markedly.", "Coordinates of k are in the reciprocal axes of the conventional cell.", "The remaining notes are on the crystal's structure and ground state.", "In an intermetallic compound, boride, carbide or silicide of a transition metal, the gap in r²SCAN can be too wide as well as too narrow."], "caution": "Some of these results are doubtful; see the notes after them.", "values": {"electron_mass_mₑ": 0.71, "electron_density_of_states_mass_mₑ": 1.3, "effective_density_of_conduction_states_at_300_K_per_cm3": 3.9e+19, "conduction_bottom_at": "Γ", "distance_to_the_next_conduction_band_eV": 0.0, "hole_mass_mₑ": 0.48, "hole_density_of_states_mass_mₑ": 1.7, "effective_density_of_valence_states_at_300_K_per_cm3": 5.5e+19, "valence_top_at": "W", "distance_to_the_next_valence_band_eV": 1.46}, "structure": {"cell": {"a": 7.363}, "sites": [["La", "4a", 0, 0, 0], ["Cu", "16e", 0.6234, 0.6234, 0.6234], ["In", "4c", 0.25, 0.25, 0.25]], "relaxed_in": "r²SCAN", "starting_structure": "a calculated one from the Open Quantum Materials Database"}, "ground_state": {"method": "r²SCAN", "program": "dft", "energy_above_hull_meV_per_atom": 38, "magnetic_order": "none"}, "notes_on_the_results": {"notes": ["Two bands meet at the conduction bottom, to within 5 meV.", "HSE06 puts the valence top near k = (0.42, 0.42, 0.02), so the holes' masses may differ from these.", "The gap of these bands, 0.13 eV, is well under HSE06's with spin–orbit coupling, 0.31, so their edges may be other states than the real ones, or have other shapes.", "The remaining notes are on the crystal's structure and ground state.", "Learned potentials relaxed some other structures of this formula and put them higher, and DFT didn't calculate them, so one may still be lower."], "on_the_method": {"known_error": "These bands' gap is far from HSE06's, which our tests don't cover, and a light band's mass can then be off by a factor of two or more."}}, "run_times": {"this_property": ["r²SCAN single point with band energies, 6 runs (6 atoms, 6×6×6 k-mesh): from 10 s (bands at 29 k-points) to 27 s (bands at 253 k-points) on 4 vCPUs (AMD EPYC), summing to 2.1 min.", "BoltzTraP2, band interpolation and Boltzmann transport (6 atoms, 3 bands, 638 irreducible k-points): 41 s on 4 vCPUs (AMD EPYC).", "Together these used 11 vCPU-minutes."]}}